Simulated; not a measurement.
{"series": "Capture at the levels of In_Hf–Nb_Hf in monoclinic HfO₂", "what_changes": "the charge", "about": "These values are gathered from the members' own records, and the series may have further members that aren't given here. A pair of members is compared in the methods that have both. The methods disagree on it if two put it in opposite orders, each by more than any stated margin, and it's otherwise too close to tell if one is within that margin. Signs are counted likewise. A percentage is null where the mean size is within the margin. Agreement between methods doesn't show that they're right.", "quantities": [{"quantity": "the level above the valence band, in eV", "methods_and_checks": ["DFT, in supercells of 120 to 224 sites, with the screened hybrid HSE06, r²SCAN with 1/ε∞ of exact exchange (DD-r²SCAN), the middle-range hybrid HISS and plain r²SCAN. Each has its own band edges and its own curves, along the line between the two charges' minima. A small v is a vacancy. HSE06's levels passed their lab check, missing 55 measured ones, mostly in Si, Ge and GaN, by 0.13 eV on average (10% of the gap), while HISS's and r²SCAN's failed it. HSE06's differences within a host missed by 0.14 eV, nearly their own mean size, its only three in oxides were about 0.4 eV too shallow, and no gate oxide or silicon nitride was checked."], "members": [{"member": "(+1/0)", "note": "Its own record has further notes.", "HSE06": 0.4, "DD-r²SCAN": 0.89, "HISS": 0.93}, {"member": "(0/-1)", "HSE06": 4.01, "DD-r²SCAN": 4.37, "HISS": 4.39, "r²SCAN": 3.38}, {"member": "(-1/-2)", "note": "Its own record has further notes.", "HSE06": 4.77, "DD-r²SCAN": 5.11, "HISS": 5.3, "r²SCAN": 4.0}], "agreement": {"margin": 0.03, "all methods": {"on_each_member's_sign": {"agree": 3, "disagree": 0}, "on_each_pair's_order": {"agree": 3, "disagree": 0}}, "DD-r²SCAN against HSE06": {"on_each_member's_sign": {"agree": 3, "disagree": 0}, "on_each_pair's_order": {"agree": 3, "disagree": 0}, "mean_difference": 0.397, "mean_absolute_difference_as_percent_of_the_mean_size": 13.0, "mean_absolute_difference_in_changes_between_members_as_percent_of_their_mean_size": 3.4}, "HISS against HSE06": {"on_each_member's_sign": {"agree": 3, "disagree": 0}, "on_each_pair's_order": {"agree": 3, "disagree": 0}, "mean_difference": 0.48, "mean_absolute_difference_as_percent_of_the_mean_size": 15.7, "mean_absolute_difference_in_changes_between_members_as_percent_of_their_mean_size": 3.4}, "r²SCAN against HSE06": {"on_each_member's_sign": {"agree": 2, "disagree": 0}, "on_each_pair's_order": {"disagree": 0}, "mean_difference": -0.7, "mean_absolute_difference_as_percent_of_the_mean_size": 15.9, "mean_absolute_difference_in_changes_between_members_as_percent_of_their_mean_size": 18.4}}}, {"quantity": "the mean of the two charges' relaxation energies, in eV", "methods_and_checks": ["DFT, in supercells of 120 to 224 sites, with the screened hybrid HSE06, r²SCAN with 1/ε∞ of exact exchange (DD-r²SCAN), the middle-range hybrid HISS and plain r²SCAN. Each has its own band edges and its own curves, along the line between the two charges' minima. A small v is a vacancy. These missed their lab check: 20 in HSE06, mostly in GaN, were too large by 0.17 eV on average (53% of their mean), as an offset and not a factor, though changes within a host were good to 28%."], "members": [{"member": "(+1/0)", "note": "Its own record has further notes. HSE06's, DD-r²SCAN's and HISS's rest on an extended curve.", "HSE06": 1.17, "DD-r²SCAN": 1.26, "HISS": 1.4}, {"member": "(0/-1)", "HSE06": 0.92, "DD-r²SCAN": 0.96, "HISS": 1.01, "r²SCAN": 0.83}, {"member": "(-1/-2)", "note": "Its own record has further notes.", "HSE06": 0.89, "DD-r²SCAN": 0.95, "r²SCAN": 0.78}]}, {"quantity": "the classical barrier to capturing an electron, in eV, where the level is in the gap and the curves give one under 2.5", "methods_and_checks": ["DFT, in supercells of 120 to 224 sites, with the screened hybrid HSE06, r²SCAN with 1/ε∞ of exact exchange (DD-r²SCAN), the middle-range hybrid HISS and plain r²SCAN. Each has its own band edges and its own curves, along the line between the two charges' minima. A small v is a vacancy. These missed their lab check: half of 16 in HSE06 were 0.12 to 2.3 eV where the measured activation energy is under 0.09, so a high one doesn't show that the real capture is slow."], "members": [{"member": "(+1/0)", "note": "Its own record has further notes. HSE06's is over 2.5."}, {"member": "(0/-1)", "note": "r²SCAN's rests on an extended curve.", "r²SCAN": 0.05}, {"member": "(-1/-2)", "note": "Its own record has further notes.", "HSE06": 0.0, "DD-r²SCAN": 0.08, "HISS": 0.02, "r²SCAN": 0.01}]}, {"quantity": "the classical barrier to capturing a hole, in eV, where the level is in the gap and the curves give one under 2.5", "methods_and_checks": ["DFT, in supercells of 120 to 224 sites, with the screened hybrid HSE06, r²SCAN with 1/ε∞ of exact exchange (DD-r²SCAN), the middle-range hybrid HISS and plain r²SCAN. Each has its own band edges and its own curves, along the line between the two charges' minima. A small v is a vacancy. These missed their lab check: half of 16 in HSE06 were 0.12 to 2.3 eV where the measured activation energy is under 0.09, so a high one doesn't show that the real capture is slow."], "members": [{"member": "(+1/0)", "note": "Its own record has further notes. HSE06's, DD-r²SCAN's and HISS's rest on an extended curve.", "DD-r²SCAN": 0.02, "HISS": 0.04}, {"member": "(0/-1)", "note": "HSE06's is over 2.5."}, {"member": "(-1/-2)", "note": "Its own record has further notes. HSE06's is over 2.5."}]}]}